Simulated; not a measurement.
{"material": "GaN with In on 16.7% of the cation sites, as a (0001) film at -3% biaxial strain", "wanted": "its permittivity, stiffness and piezoelectric constants", "series": ["GaN with 8 X on cation sites, in a cell of 48 formula units, as a film at -3% strain: the element X changes", "GaN with n In on cation sites, in a cell of 48 formula units, as a film at -3% strain: the number n changes", "GaN with 8 In on cation sites, in a cell of 48 formula units, as a film: the strain changes"], "method": "Plane-wave PAW DFT in our DFT code, at 0 K, in a neutral periodic cell of 48 formula units, Ga40In8N48, with a smooth cutoff centred at 570 eV (510 in HSE06). Structures were searched with the learned potential PET-MAD, and relaxed on the forces of r²SCAN+rVV10. The cations are in one fixed quasi-random arrangement. The film is a bulk cell with no surfaces, whose plane is held at this strain from the same composition's stress-free wurtzite phase (positive is tensile). Its height is free. Values in r²SCAN, PBEsol and LDA are each relaxed again in that functional, on its own lattice. Gaps are between the last filled and the first empty level on four k-points that include Γ, after a search for lower electronic states, and HSE06's are on the r²SCAN+rVV10 structures. Optical permittivities and Born charges are by perturbation theory, on k-points that our DFT code refines. The ions' harmonic response, the stiffness and the Berry phases are by finite differences on a shifted 2×2×2 k-mesh.", "definitions": "Permittivities are relative and at fixed strain, stiffnesses are at fixed field, and piezoelectric constants are the proper ones. All are those of one domain, with no part from moving walls, hopping defects or a change of phase. Axis 3 is c, from a cation to the anion that it bonds along c, and the tensors are averaged about it. d33f = e33/C33 and e31f = e31 − e33·C13/C33 are a clamped film's, kt² = e33²/(e33² + ε₀·ε33·C33), and the sound speed is the longitudinal one at open circuit. Stiffnesses are the slopes of the stress in the strained state, and C13 is that of σ3. The effective polar frequency is that at which one vibration with all the Born charges' strength would give the ions' part of the permittivity. The shifts are means along axis 3, for a field or a strain along it, and linearity is tested only there. Coordinations are Hoppe's effective ones.", "known_errors": ["Mean errors of r²SCAN+rVV10 against measurements at room temperature, with marks that were set beforehand: undoped wurtzites' stiffness, 5% on 15 values (mark 10%); undoped wurtzites' piezoelectric constants, 17% on 6 values (mark 20%); undoped wurtzites' static permittivity, 8% on 5 values (mark 15%); d33 in wurtzite alloys other than AlScN, 57% on 4 values (mark 30%), which misses; their gain in d33, 37% on 6 changes with doping (mark 50%); wurtzites' optical permittivity, 12% on 11 values (mark 10%) and 37% on 5 changes with doping (mark 50%), which misses.", "For GaN alone, the sizes were off by these amounts: static permittivity +0 to +1% (2 values); stiffness −2 to +5% (5 values); optical permittivity +1% (1 value).", "Most alloys' measured values are films' or resonators', and laboratories differ by up to about half, so that error may not all be the method's. Strained films, GaN's piezoelectric constants and hosts other than AlN, GaN and ZnO weren't checked against measurements.", "Against denser k-meshes, in three alloys, the semilocal permittivities, stiffnesses and e33 moved by 0.2% at most, and the shears' e by under 2%.", "In 8 polar cells VASP, along our DFT code's patterns of shifts, differed on average by 12.6% in the ions' part of ε33, 1.2% in e33 and 0.3% in C33.", "In 12 nitride alloys, the standard deviation between two or three quasi-random arrangements was 0 to 8% in e33, 1 to 12% in d33f and 0 to 5% in ε33."], "phases": {"wurtzite": {"static_permittivity_33": {"r²SCAN+rVV10": 10.8, "r²SCAN": 10.91, "PBEsol": 11.5, "LDA": 10.99}, "static_permittivity_11": {"r²SCAN+rVV10": 9.39, "r²SCAN": 9.42, "PBEsol": 10.02, "LDA": 9.62}, "optical_permittivity_33": {"r²SCAN+rVV10": 5.95, "r²SCAN": 5.94, "PBEsol": 6.5, "LDA": 6.28}, "optical_permittivity_11": {"r²SCAN+rVV10": 5.51, "r²SCAN": 5.49, "PBEsol": 6.04, "LDA": 5.81}, "e33_C_per_m2": {"r²SCAN+rVV10": 0.56, "r²SCAN": 0.49, "PBEsol": 0.51, "LDA": 0.58}, "e31_C_per_m2": {"r²SCAN+rVV10": -0.76, "r²SCAN": -0.74, "PBEsol": -0.75, "LDA": -0.78}, "e15_C_per_m2": {"r²SCAN+rVV10": -0.51, "r²SCAN": -0.48, "PBEsol": -0.48, "LDA": -0.51}, "d33f_pm_per_V": {"r²SCAN+rVV10": 1.3, "r²SCAN": 1.17, "PBEsol": 1.26, "LDA": 1.34}, "e31f_C_per_m2": {"r²SCAN+rVV10": -0.91, "r²SCAN": -0.87, "PBEsol": -0.89, "LDA": -0.94}, "thickness_coupling_kt2_percent": {"r²SCAN+rVV10": 0.8, "r²SCAN": 0.6, "PBEsol": 0.6, "LDA": 0.8}, "C33_GPa": {"r²SCAN+rVV10": 427, "r²SCAN": 421, "PBEsol": 405, "LDA": 435}, "C11_GPa": {"r²SCAN+rVV10": 376, "r²SCAN": 373, "PBEsol": 356, "LDA": 377}, "C12_GPa": {"r²SCAN+rVV10": 174, "r²SCAN": 170, "PBEsol": 164, "LDA": 176}, "C13_GPa": {"r²SCAN+rVV10": 115, "r²SCAN": 110, "PBEsol": 108, "LDA": 118}, "C44_GPa": {"r²SCAN+rVV10": 79, "r²SCAN": 80, "PBEsol": 75, "LDA": 79}, "sound_speed_along_c_km_per_s": {"r²SCAN+rVV10": 8.05, "r²SCAN": 8.01, "PBEsol": 7.86, "LDA": 8.03}, "gap_eV": {"r²SCAN+rVV10": 1.8, "r²SCAN": 1.81, "PBEsol": 1.37, "LDA": 1.56, "HSE06": 2.68}, "lattice_constants_A": {"r²SCAN+rVV10": [3.139, 5.348], "r²SCAN": [3.147, 5.357], "PBEsol": [3.144, 5.359], "LDA": [3.114, 5.313]}, "what_explains_them_in_r²SCAN+rVV10": {"c_over_a": 1.704, "mean_u": 0.3685, "least_and_most_buckling_of_a_column_A": [0.56, 0.77], "volume_per_cation_site_A3": 22.82, "density_g_per_cm3": 6.639, "by_element": {"Ga": {"coordination": 4.0, "bond_A": 1.924, "bader_charge_e": 1.67, "born_charge_11_33_e": [2.62, 2.8], "shift_against_N_pm_per_MV_per_cm": 0.21, "shift_against_N_pm_per_percent_of_strain": 0.62}, "In": {"coordination": 4.0, "bond_A": 2.092, "bader_charge_e": 1.58, "born_charge_11_33_e": [2.74, 2.9], "shift_against_N_pm_per_MV_per_cm": 0.26, "shift_against_N_pm_per_percent_of_strain": 1.43}, "N": {"coordination": 3.9, "bond_A": 1.942, "bader_charge_e": -1.66, "born_charge_11_33_e": [-2.64, -2.82]}}, "mean_stress_in_the_plane_GPa": -13.6, "effective_polar_frequency_11_33_per_cm": [572, 547], "ions'_part_of_the_permittivity_33": {"linear": 4.85, "between fields of ±1 MV/cm": 4.85}, "with_the_ions_clamped": {"e33_C_per_m2": -0.95, "C33_GPa": 489}, "ions'_part_of_e33_C_per_m2": {"linear": 1.51, "between strains of ±0.5%": 1.51}}}}, "changes": {"from": "GaN with In on 16.7% of the cation sites, as a (0001) film at 0% biaxial strain", "the wurtzite phase's static permittivity along c": {"r²SCAN+rVV10": -0.4, "r²SCAN": -0.39, "PBEsol": -0.46, "LDA": -0.41, "methods_agree_on_the_sign": "yes"}, "the wurtzite phase's e33, in C/m²": {"r²SCAN+rVV10": -0.33, "r²SCAN": -0.34, "PBEsol": -0.33, "LDA": -0.32, "methods_agree_on_the_sign": "yes"}, "the wurtzite phase's d33 with its plane clamped, in pm/V": {"r²SCAN+rVV10": -1.17, "r²SCAN": -1.15, "PBEsol": -1.17, "LDA": -1.11, "methods_agree_on_the_sign": "yes"}, "the wurtzite phase's thickness coupling kt², in %": {"r²SCAN+rVV10": -1.4, "r²SCAN": -1.3, "PBEsol": -1.3, "LDA": -1.3, "methods_agree_on_the_sign": "yes"}, "the wurtzite phase's C33, in GPa": {"r²SCAN+rVV10": 65, "r²SCAN": 63, "PBEsol": 61, "LDA": 66, "methods_agree_on_the_sign": "yes"}}, "r²SCAN+rVV10_structure_of_the_wurtzite_phase": {"cell_A": [[9.418, 0.0, 0.0], [0.0, 10.875, 0.0], [0.0, 0.0, 10.697]], "fractional_positions": {"Ga": "0.0010 0.0006 0.9985; 0.1646 0.2480 0.9987; 0.9993 0.1638 0.2477; 0.1629 0.4118 0.2466; 0.9964 0.0005 0.4983; 0.1614 0.2499 0.4979; 0.9987 0.1664 0.7486; 0.1607 0.4114 0.7531; 0.0024 0.5014 0.9963; 0.1620 0.7524 0.0010; 0.0016 0.6700 0.2483; 0.1631 0.9208 0.2454; 0.9986 0.5009 0.5037; 0.1586 0.7542 0.4993; 0.9982 0.6668 0.7491; 0.1600 0.9198 0.7529; 0.3306 0.9998 0.9987; 0.4996 0.2491 0.0032; 0.3306 0.1689 0.2458; 0.5022 0.4085 0.2463; 0.5035 0.2474 0.4947; 0.3308 0.1650 0.7517; 0.3294 0.4955 0.0062; 0.5002 0.7503 0.9977; 0.4990 0.9226 0.2506; 0.5054 0.7540 0.5057; 0.5024 0.9199 0.7504; 0.8341 0.2516 0.9949; 0.6690 0.1646 0.2529; 0.6717 0.9989 0.4988; 0.8344 0.2483 0.5034; 0.6684 0.1645 0.7452; 0.8370 0.4173 0.7501; 0.6674 0.5010 0.9978; 0.8381 0.7489 0.9956; 0.8384 0.9173 0.2519; 0.6704 0.4993 0.5058; 0.8362 0.7496 0.5034; 0.6722 0.6702 0.7503; 0.8369 0.9163 0.7458", "In": "0.3313 0.0016 0.5013; 0.5032 0.4091 0.7561; 0.3316 0.6684 0.2493; 0.3322 0.4961 0.4966; 0.3296 0.6716 0.7559; 0.6686 0.0005 0.0021; 0.8371 0.4145 0.2529; 0.6685 0.6706 0.2537", "N": "0.9987 0.0019 0.1811; 0.1626 0.2475 0.1810; 0.9972 0.1652 0.4324; 0.1492 0.4110 0.4271; 0.9989 0.0034 0.6813; 0.1651 0.2473 0.6829; 0.9993 0.1659 0.9316; 0.1656 0.4134 0.9354; 0.0121 0.5082 0.1770; 0.1551 0.7596 0.1798; 0.9982 0.6643 0.4327; 0.1525 0.9144 0.4262; 0.0017 0.5006 0.6863; 0.1514 0.7597 0.6801; 0.0024 0.6654 0.9307; 0.1653 0.9173 0.9351; 0.3317 0.0027 0.1842; 0.5025 0.2426 0.1849; 0.3312 0.1809 0.4268; 0.5169 0.4113 0.4289; 0.3303 0.9979 0.6982; 0.4986 0.2332 0.6755; 0.3333 0.1675 0.9357; 0.4981 0.4165 0.9510; 0.3329 0.4850 0.1877; 0.5010 0.7663 0.1746; 0.3334 0.6822 0.4470; 0.5122 0.9136 0.4312; 0.3209 0.4925 0.6907; 0.5121 0.7570 0.6852; 0.3302 0.6639 0.9540; 0.4887 0.9123 0.9296; 0.6700 0.9993 0.1986; 0.8332 0.2373 0.1766; 0.6709 0.1649 0.4355; 0.8344 0.4152 0.4497; 0.6701 0.9989 0.6836; 0.8337 0.2510 0.6857; 0.6653 0.1793 0.9261; 0.8352 0.4188 0.9340; 0.6569 0.4954 0.1758; 0.8455 0.7572 0.1771; 0.6685 0.6654 0.4500; 0.8348 0.9135 0.4352; 0.6774 0.5058 0.6859; 0.8361 0.7511 0.6846; 0.6679 0.6678 0.9339; 0.8460 0.9112 0.9265"}}, "run_times": ["one phase's search with PET-MAD, and its r²SCAN+rVV10 relaxations in our DFT code, 2 runs (96 atoms): 154 to 179 s each on 4 vCPUs (AMD EPYC).", "one phase's r²SCAN+rVV10 relaxations in our DFT code as a clamped film, with starts and steps from PET-MAD (96 atoms): 187 s on 8 vCPUs (Intel Xeon).", "r²SCAN+rVV10 relaxations and responses to fields and strains, for 1 phase, in our DFT code (96 atoms): 10,605 s on 16 vCPUs (Intel Xeon).", "the phases relaxed again in r²SCAN, in our DFT code, with steps from PET-MAD (96 atoms): 147 s on 8 vCPUs (Intel Xeon).", "r²SCAN relaxations and responses to fields and strains, for 1 phase, in our DFT code (96 atoms): 4,597 s on 16 vCPUs (Intel Xeon).", "the phases relaxed again in PBEsol, in our DFT code, with steps from PET-MAD (96 atoms): 59 s on 8 vCPUs (Intel Xeon).", "PBEsol relaxations and responses to fields and strains, for 1 phase, in our DFT code (96 atoms): 5,634 s on 16 vCPUs (Intel Xeon).", "the phases relaxed again in LDA, in our DFT code, with steps from PET-MAD (96 atoms): 105 s on 8 vCPUs (Intel Xeon).", "LDA relaxations and responses to fields and strains, for 1 phase, in our DFT code (96 atoms): 2,214 s on 16 vCPUs (AMD EPYC).", "HSE06 single points in our DFT code, with a search for lower electronic states (96 atoms): 177 s on 16 vCPUs (AMD EPYC)."]}